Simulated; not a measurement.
{"material": "amorphous Hf₀.₅Mg₀.₅O₀.₉₁N₀.₃₉ on GaN", "family": "amorphous insulators on GaN and silicon carbide", "design": {"channel": "GaN", "host": "Hf", "guest": "Mg", "share": 0.5, "nitrogen": 0.3}, "what": "one cell of amorphous Hf₀.₅Mg₀.₅O₀.₉₁N₀.₃₉", "formula": "Hf25Mg25N20O45", "method": "Quenched from the melt with the learned potential PET-MAD, which also gave the vibrations, and relaxed with its cell in r²SCAN (our DFT code). The gap with vibrations is from one snapshot, so its difference from the gap at rest is noisy. A gap is at Γ. It passes over one filled level for every 20 anions, and up to as many empty ones that are spread over fewer than ten atoms. The optical permittivity is from r²SCAN in VASP.", "check_against_measurements": {"summary": "Barriers for holes were compared with 18 photoemission values from three groups, mostly of simple oxides on GaN. A change of insulator within one group's values was 0.63 eV off, against 1.03 eV for predicting no change, but among the metal oxides alone it was hardly better than predicting no change. Barriers for electrons failed the same check (1.6 eV off, no better than no change), and oxynitrides, the interface's own dipole and the other properties are unchecked.", "properties": {"barrier for holes": {"bar": "missed, with an error in a change of 0.63 eV, where 0.5 was allowed and predicting no change gives 1.03", "least_change_taken_as_resolved": "0.65 eV"}}, "failed": {"barrier for electrons": "an error in a change of 1.63 eV, against a bar of 0.50 and 1.60 for predicting no change"}}, "known_limit": "Against 12 measured cases on GaN and SiC, ten of this method's conduction edges were within about 0.8 eV, as often high as low. MgO's was about 3 eV too low, and that of an oxide of Al and Ti 1.5 eV too high. So a change in the barrier for electrons between insulators was no better than predicting none.", "caveats": ["By our own rule, a cell is partly crystallised if its cations' strongest Bragg peak is over half a perfect crystal's. Glassy ones have 0.15 to 0.4 of it, and some lie between.", "The hybrid's gaps of these glasses can miss those of real films by about 2 eV either way. Silica's is 9.9 eV against a measured 8.9 (Afanas'ev and Stesmans, 2000), and MgO's barriers on GaN are 2.3 eV for holes and 0.1 for electrons, against a measured 1.2 and 2.8 (Supardan and colleagues, 2019)."], "quench_ps": 14.7, "partly_crystallised": false, "density_g_cm3": 6.947, "optical_permittivity_zz": 4.506, "gap_ev": {"r2scan": 3.194, "hse06": 3.958, "dielectric_dependent_pbe0": 4.466, "dielectric_dependent_pbe0_with_vibrations": 4.248}, "cations": {"Hf": {"anions_around": 5.88, "median_bond_angstrom": 2.108}, "Mg": {"anions_around": 4.76, "median_bond_angstrom": 2.064}}, "largest_force_left_ev_angstrom": 0.037, "structure_from_learned_potential": {"lattice_angstrom": [[11.302, 0.0, 0.0], [0.0, 11.302, 0.0], [0.0, 0.0, 11.302]], "sites_fractional": [["N", 0.1829, 0.9461, 0.7844], ["Hf", 0.0978, 0.8881, 0.9567], ["N", 0.3485, 0.2663, 0.1156], ["N", 0.9842, 0.3107, 0.4623], ["Hf", 0.1418, 0.3519, 0.8223], ["O", 0.9786, 0.7768, 0.5369], ["Mg", 0.3326, 0.7363, 0.5137], ["Mg", 0.0932, 0.5976, 0.8439], ["Mg", 0.9503, 0.1882, 0.3117], ["Mg", 0.2062, 0.6803, 0.2731], ["O", 0.4692, 0.5626, 0.6839], ["Hf", 0.8069, 0.2764, 0.8557], ["O", 0.9018, 0.1754, 0.132], ["Mg", 0.3922, 0.8065, 0.0439], ["O", 0.3348, 0.8975, 0.4406], ["Mg", 0.6184, 0.0918, 0.0404], ["Hf", 0.8172, 0.6942, 0.5288], ["Mg", 0.3119, 0.4937, 0.6775], ["N", 0.0632, 0.0011, 0.5418], ["Mg", 0.3405, 0.4811, 0.3978], ["N", 0.5887, 0.1868, 0.5852], ["N", 0.1317, 0.486, 0.6892], ["Mg", 0.6312, 0.8508, 0.1077], ["O", 0.5165, 0.4306, 0.0064], ["O", 0.5567, 0.817, 0.2654], ["Mg", 0.8083, 0.5486, 0.7796], ["O", 0.8352, 0.1005, 0.6784], ["N", 0.2853, 0.0565, 0.2353], ["Mg", 0.3767, 0.2925, 0.9454], ["N", 0.7081, 0.4603, 0.4964], ["O", 0.8656, 0.4065, 0.2316], ["Mg", 0.7882, 0.9785, 0.8068], ["N", 0.1809, 0.7375, 0.6561], ["O", 0.6898, 0.6757, 0.3998], ["O", 0.3412, 0.7685, 0.2076], ["O", 0.0712, 0.573, 0.1876], ["O", 0.6025, 0.5048, 0.2213], ["Hf", 0.9498, 0.715, 0.2332], ["Mg", 0.5763, 0.5905, 0.5403], ["N", 0.2594, 0.1604, 0.4559], ["Mg", 0.4195, 0.9225, 0.2772], ["Hf", 0.4775, 0.6558, 0.2499], ["Hf", 0.0561, 0.2123, 0.0425], ["N", 0.8232, 0.0895, 0.4065], ["Hf", 0.3426, 0.0748, 0.0636], ["Hf", 0.1974, 0.0055, 0.3929], ["Mg", 0.7784, 0.2926, 0.1345], ["O", 0.1961, 0.3953, 0.379], ["O", 0.5802, 0.9939, 0.4257], ["O", 0.7814, 0.8787, 0.5214], ["N", 0.7921, 0.4011, 0.9862], ["Hf", 0.422, 0.2323, 0.5026], ["O", 0.9497, 0.8786, 0.8234], ["O", 0.9095, 0.5849, 0.6395], ["Hf", 0.5567, 0.1316, 0.7641], ["Hf", 0.263, 0.2425, 0.2773], ["O", 0.0531, 0.0381, 0.0344], ["O", 0.3373, 0.5351, 0.2183], ["O", 0.8167, 0.3763, 0.7131], ["O", 0.3425, 0.3695, 0.5697], ["Hf", 0.5013, 0.3433, 0.1836], ["Hf", 0.0274, 0.4268, 0.3275], ["O", 0.0811, 0.8029, 0.3142], ["Hf", 0.6607, 0.5576, 0.0433], ["Hf", 0.7149, 0.0543, 0.5455], ["N", 0.22, 0.1943, 0.9067], ["N", 0.099, 0.302, 0.1964], ["N", 0.9244, 0.5847, 0.3923], ["O", 0.7308, 0.9872, 0.1356], ["Mg", 0.1648, 0.314, 0.5314], ["O", 0.7088, 0.1237, 0.885], ["Mg", 0.206, 0.4564, 0.1204], ["O", 0.2668, 0.924, 0.0037], ["Hf", 0.0533, 0.8778, 0.6693], ["Hf", 0.2962, 0.804, 0.7805], ["N", 0.4302, 0.3147, 0.3469], ["Mg", 0.6682, 0.339, 0.6165], ["Mg", 0.882, 0.427, 0.5572], ["O", 0.9727, 0.8209, 0.0726], ["O", 0.9275, 0.6097, 0.8959], ["Hf", 0.5926, 0.7648, 0.7856], ["O", 0.5469, 0.6924, 0.0791], ["Hf", 0.2333, 0.1101, 0.7485], ["Hf", 0.5188, 0.4713, 0.8287], ["O", 0.9781, 0.2527, 0.8802], ["Hf", 0.7535, 0.5165, 0.3364], ["N", 0.6467, 0.5964, 0.8638], ["Hf", 0.937, 0.9363, 0.4159], ["O", 0.7095, 0.8413, 0.8988], ["O", 0.4483, 0.6229, 0.4275], ["N", 0.0998, 0.4454, 0.9685], ["O", 0.0337, 0.0336, 0.2984], ["Mg", 0.6821, 0.0885, 0.2799], ["O", 0.396, 0.0885, 0.6775], ["O", 0.4852, 0.9667, 0.0914], ["Mg", 0.4606, 0.954, 0.5603], ["O", 0.3366, 0.4117, 0.8295], ["O", 0.4309, 0.8085, 0.6527], ["O", 0.5987, 0.3206, 0.784], ["N", 0.6242, 0.2193, 0.1716], ["Mg", 0.8545, 0.7572, 0.9552], ["O", 0.6192, 0.9682, 0.7088], ["N", 0.8159, 0.632, 0.114], ["Hf", 0.084, 0.6165, 0.5622], ["O", 0.4678, 0.1406, 0.9222], ["O", 0.215, 0.6189, 0.4423], ["Hf", 0.9347, 0.5019, 0.045], ["O", 0.6822, 0.6934, 0.646], ["O", 0.4418, 0.7745, 0.8814], ["O", 0.1837, 0.7291, 0.9061], ["Mg", 0.6771, 0.8484, 0.3742], ["O", 0.1182, 0.2243, 0.6784], ["Mg", 0.9721, 0.1614, 0.5824], ["Mg", 0.9091, 0.9932, 0.1418], ["O", 0.8409, 0.8402, 0.2949]]}, "structure_after_r2scan": {"lattice_angstrom": [[11.167, 0.321, 0.021], [0.321, 11.385, 0.107], [0.021, 0.107, 11.422]], "sites_fractional": [["N", 0.1755, 0.9466, 0.7748], ["Hf", 0.0978, 0.8859, 0.954], ["N", 0.3451, 0.286, 0.1172], ["N", 0.9915, 0.3026, 0.4703], ["Hf", 0.147, 0.3553, 0.8253], ["O", 0.9734, 0.7779, 0.5397], ["Mg", 0.325, 0.7346, 0.5098], ["Mg", 0.1057, 0.6045, 0.8404], ["Mg", 0.9343, 0.1911, 0.314], ["Mg", 0.2021, 0.6768, 0.2705], ["O", 0.4661, 0.5572, 0.6811], ["Hf", 0.8022, 0.2902, 0.8707], ["O", 0.8977, 0.1772, 0.1276], ["Mg", 0.3929, 0.8055, 0.0356], ["O", 0.3251, 0.891, 0.4252], ["Mg", 0.6244, 0.0946, 0.0362], ["Hf", 0.8147, 0.6944, 0.5224], ["Mg", 0.3182, 0.4786, 0.6719], ["N", 0.0664, 0.9938, 0.5242], ["Mg", 0.3402, 0.4774, 0.3979], ["N", 0.6029, 0.1924, 0.599], ["N", 0.1367, 0.4852, 0.6912], ["Mg", 0.6319, 0.8521, 0.1141], ["O", 0.5133, 0.4451, 0.0094], ["O", 0.5468, 0.8206, 0.2697], ["Mg", 0.8056, 0.5638, 0.7684], ["O", 0.8649, 0.0526, 0.6647], ["N", 0.2756, 0.0654, 0.2216], ["Mg", 0.3867, 0.2974, 0.95], ["N", 0.7074, 0.4611, 0.5094], ["O", 0.8491, 0.3767, 0.271], ["Mg", 0.7961, 0.976, 0.8111], ["N", 0.1748, 0.7373, 0.6592], ["O", 0.6757, 0.6753, 0.4088], ["O", 0.332, 0.7695, 0.1991], ["O", 0.065, 0.5646, 0.1842], ["O", 0.6035, 0.508, 0.2229], ["Hf", 0.9389, 0.7071, 0.2327], ["Mg", 0.5731, 0.5985, 0.5463], ["N", 0.2751, 0.1513, 0.452], ["Mg", 0.4016, 0.9197, 0.2589], ["Hf", 0.4742, 0.6589, 0.2525], ["Hf", 0.0546, 0.2095, 0.0452], ["N", 0.8143, 0.0837, 0.3992], ["Hf", 0.3397, 0.0779, 0.0531], ["Hf", 0.193, 0.0118, 0.3869], ["Mg", 0.7755, 0.3003, 0.1422], ["O", 0.1958, 0.3922, 0.3774], ["O", 0.5658, 0.009, 0.4384], ["O", 0.7686, 0.8748, 0.5181], ["N", 0.797, 0.411, 0.0012], ["Hf", 0.4372, 0.223, 0.496], ["O", 0.9529, 0.873, 0.8317], ["O", 0.9123, 0.5808, 0.6308], ["Hf", 0.5633, 0.13, 0.7657], ["Hf", 0.2658, 0.2438, 0.2731], ["O", 0.0478, 0.0379, 0.0238], ["O", 0.3372, 0.5391, 0.2224], ["O", 0.8199, 0.3809, 0.7243], ["O", 0.3477, 0.3578, 0.5643], ["Hf", 0.4997, 0.3517, 0.1831], ["Hf", 0.0232, 0.4184, 0.3293], ["O", 0.0668, 0.7951, 0.3116], ["Hf", 0.6619, 0.5638, 0.0435], ["Hf", 0.719, 0.0489, 0.5448], ["N", 0.2261, 0.1921, 0.9182], ["N", 0.0922, 0.3017, 0.1958], ["N", 0.9147, 0.5807, 0.3854], ["O", 0.7315, 0.9859, 0.1367], ["Mg", 0.1742, 0.303, 0.5301], ["O", 0.7243, 0.1279, 0.8812], ["Mg", 0.2124, 0.4533, 0.1197], ["O", 0.2703, 0.9326, 0.9902], ["Hf", 0.0413, 0.8875, 0.6648], ["Hf", 0.2956, 0.8036, 0.7714], ["N", 0.4371, 0.3113, 0.3454], ["Mg", 0.6677, 0.346, 0.6316], ["Mg", 0.8875, 0.4209, 0.5669], ["O", 0.9779, 0.8207, 0.0742], ["O", 0.931, 0.6137, 0.8859], ["Hf", 0.601, 0.7761, 0.7896], ["O", 0.5453, 0.7003, 0.0832], ["Hf", 0.2413, 0.1055, 0.7636], ["Hf", 0.5184, 0.4801, 0.834], ["O", 0.9806, 0.2661, 0.8868], ["Hf", 0.7444, 0.5091, 0.3494], ["N", 0.6456, 0.5995, 0.8651], ["Hf", 0.9376, 0.9268, 0.4047], ["O", 0.7112, 0.8421, 0.9072], ["O", 0.4439, 0.6208, 0.4267], ["N", 0.1126, 0.4545, 0.9648], ["O", 0.0252, 0.0302, 0.2895], ["Mg", 0.6792, 0.0913, 0.274], ["O", 0.4024, 0.087, 0.6835], ["O", 0.4829, 0.9646, 0.088], ["Mg", 0.435, 0.9576, 0.5474], ["O", 0.3406, 0.4056, 0.827], ["O", 0.4262, 0.8121, 0.641], ["O", 0.606, 0.3277, 0.7987], ["N", 0.6224, 0.2231, 0.1609], ["Mg", 0.8618, 0.7608, 0.9586], ["O", 0.6306, 0.9676, 0.7227], ["N", 0.8174, 0.6379, 0.1059], ["Hf", 0.0862, 0.6176, 0.5676], ["O", 0.4768, 0.1438, 0.926], ["O", 0.2113, 0.6171, 0.4426], ["Hf", 0.9441, 0.5112, 0.0333], ["O", 0.6903, 0.6909, 0.6548], ["O", 0.4452, 0.7778, 0.8733], ["O", 0.1959, 0.7298, 0.9074], ["Mg", 0.6613, 0.851, 0.3813], ["O", 0.1295, 0.2182, 0.6832], ["Mg", 0.9858, 0.153, 0.5814], ["Mg", 0.9123, 0.9975, 0.136], ["O", 0.8269, 0.8285, 0.304]]}, "run_times": ["r²SCAN and HSE06 on the channel's crystal in our DFT code (4 atoms): 11 s on 16 vCPUs (Intel Xeon).", "melt, quench and vibrations of the glass with PET-MAD, 6 runs (115 atoms): 2,309 to 3,335 s each on 4 vCPUs (AMD EPYC).", "r²SCAN relaxation of the glass in our DFT code, 6 runs (115 atoms): 183 to 632 s each on 16 vCPUs (AMD EPYC, Intel Xeon).", "levels of the glass in our DFT code, once with HSE06 and twice with dielectric-dependent PBE0, 6 runs (115 atoms): 439 to 1,338 s each on 16 vCPUs (AMD EPYC, Intel Xeon).", "melt and quench of the insulator on the channel with PET-MAD, 10 runs (296 atoms): 740 to 1,300 s each on 16 vCPUs (AMD EPYC, Intel Xeon).", "r²SCAN relaxation of the stack in our DFT code, 10 runs (386 atoms): 496 to 1,217 s each on 16 vCPUs (AMD EPYC, Intel Xeon)."]}